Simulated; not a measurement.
{"formula": "ZnIn2Te4", "space_group": "P-42m", "property": "Seebeck coefficient against doping and temperature", "of": {"carriers": "holes"}, "method": {"name": "Boltzmann equation at a constant relaxation time, on r²SCAN's bands with spin–orbit coupling and without rVV10", "program": "The DFT code and BoltzTraP2 26.3.1", "known_error": "In our tests on 18 doped crystals with gaps under 1 eV in r²SCAN, it missed 76 measured coefficients by 24 μV/K in the median, and nine in ten by under 100."}, "notes": ["BoltzTraP2 interpolated the bands from 173 k-points that symmetry leaves distinct, and misses further points near the edges by about 1 meV.", "Each mass is that of one parabolic band with as many holes and the same conductivity or Seebeck coefficient. Those are of the holes alone, and count the undoped crystal's own among them.", "The values without an axis are for grains of all orientations side by side.", "While one sign of carrier conducts, the coefficient depends on how the relaxation time changes with energy, and not on its length. The second set of values has scattering in proportion to the density of states, which in doped crystals missed measurements by more, nearly always falling short, and sometimes had the wrong sign.", "Doping only moves the Fermi level in the static crystal's bands, which is crude at 10²¹ per cm³. Phonon drag and polarons are left out, and whether the crystal can be so doped or so heated isn't calculated.", "The remaining notes are on the crystal's structure and ground state.", "Without spin–orbit coupling, a narrow gap in r²SCAN+rVV10 of a compound of Sb, Te, Hg or Tl can be too wide as well as too narrow.", "With spin–orbit coupling a gap in r²SCAN+rVV10 is usually too narrow, so it needn't be nearer the real one than the gap without."], "caution": "Some of these results are doubtful; see the notes after them.", "values": {"net_doping_per_cm3": [1e+18, 1e+19, 1e+20, 1e+21], "seebeck_coefficient_microvolt_per_K": {"300 K": [376, 205, 111, 41], "600 K": [546, 355, 197, 83], "900 K": [554, 442, 261, 118]}, "seebeck_coefficient_with_scattering_by_density_of_states_microvolt_per_K": {"300 K": [272, 97, 31, 14], "600 K": [407, 217, 83, 27], "900 K": [396, 302, 139, 43]}, "seebeck_coefficient_by_axis_microvolt_per_K": {"a": {"300 K": [365, 194, 107, 41], "600 K": [536, 346, 193, 82], "900 K": [554, 436, 257, 116]}, "c": {"300 K": [415, 240, 120, 42], "600 K": [572, 378, 206, 85], "900 K": [553, 455, 269, 122]}}, "conductivity_over_relaxation_time_1e18_per_ohm_m_s": {"300 K": [0.062, 0.54, 3.8, 33], "600 K": [0.043, 0.42, 3.7, 32], "900 K": [0.04, 0.37, 3.5, 30]}, "conductivity_over_relaxation_time_by_axis_1e18_per_ohm_m_s": {"a": {"300 K": [0.073, 0.62, 3.9, 33], "600 K": [0.046, 0.44, 3.8, 32], "900 K": [0.041, 0.38, 3.5, 30]}, "c": {"300 K": [0.04, 0.39, 3.6, 32], "600 K": [0.036, 0.36, 3.5, 32], "900 K": [0.037, 0.34, 3.3, 30]}}, "undoped_seebeck_coefficient_microvolt_per_K": {"600 K": -413, "900 K": -315}, "undoped_seebeck_coefficient_with_scattering_by_density_of_states_microvolt_per_K": {"600 K": -410, "900 K": -381}, "undoped_seebeck_coefficient_by_axis_microvolt_per_K": {"a": {"600 K": -356, "900 K": -292}, "c": {"600 K": -517, "900 K": -358}}, "undoped_conductivity_over_relaxation_time_1e18_per_ohm_m_s": {"600 K": 0.00045, "900 K": 0.02}, "undoped_conductivity_over_relaxation_time_by_axis_1e18_per_ohm_m_s": {"a": {"600 K": 0.00044, "900 K": 0.02}, "c": {"600 K": 0.00048, "900 K": 0.021}}, "undoped_carriers_of_each_sign_per_cm3": {"600 K": 3100000000000000.0, "900 K": 1.5e+17}, "fermi_level_below_the_valence_band_top_eV": {"300 K": [-0.04, 0.02, 0.13, 0.36], "600 K": [-0.17, -0.05, 0.09, 0.34], "900 K": [-0.33, -0.16, 0.04, 0.32]}, "conductivity_mass_in_electron_masses": {"300 K": [0.46, 0.52, 0.74, 0.86], "600 K": [0.66, 0.68, 0.76, 0.89], "900 K": [0.77, 0.77, 0.81, 0.93]}, "seebeck_mass_in_electron_masses": {"300 K": [0.4, 0.47, 0.88, 1.4], "600 K": [0.75, 0.79, 1.0, 1.5], "900 K": [1.0, 1.0, 1.2, 1.5]}, "highest_power_factor_over_relaxation_time_1e10_W_per_m_K2_s": {"300 K": 6.1, "600 K": 22, "900 K": 42}, "doping_at_that_power_factor_per_cm3": {"300 K": 4e+20, "600 K": 1e+21, "900 K": 1e+21}, "seebeck_coefficient_at_that_power_factor_microvolt_per_K": {"300 K": 70, "600 K": 83, "900 K": 118}, "with_a_coefficient_of_at_least_100_microvolt_per_K": {"highest_power_factor_over_relaxation_time_1e10_W_per_m_K2_s": {"300 K": 5.3, "600 K": 21}, "doping_at_that_power_factor_per_cm3": {"300 K": 1e+20, "600 K": 6e+20}, "seebeck_coefficient_at_that_power_factor_microvolt_per_K": {"300 K": 101, "600 K": 101}}, "gap_of_these_bands_eV": 0.93}, "structure": {"cell": {"a": 6.19, "c": 6.115}, "sites": [["Zn", "1a", 0, 0, 0], ["In", "2f", 0.5, 0, 0.5], ["Te", "4n", 0.2647, 0.2647, 0.2139]], "relaxed_in": "r²SCAN+rVV10", "starting_structure": "a calculated one from the Alexandria database"}, "ground_state": {"method": "r²SCAN+rVV10", "program": "dft", "energy_above_hull_meV_per_atom": 0, "magnetic_order": "none"}, "notes_on_the_results": {"notes": ["The undoped crystal's own electrons and holes change the coefficient by 10 μV/K or more up to 10¹⁸ per cm³ at 900 K, and the second set's often at heavier doping and lower temperature too. Those values hang on the gap, and on giving electrons and holes the same relaxation time. r²SCAN usually makes a gap too narrow. HSE06 gives these bands a gap of 1.23 eV.", "The bands have a gap of 0.93 eV, against a gap of 1.20 eV without spin–orbit coupling.", "Within 0.3 eV of their top, the valence bands have maxima at Γ (one valley) and at Γ (one valley, 0.16 eV lower).", "The undoped values hang on the gap, and the coefficient above all on the assumption that electrons and holes have the same relaxation time. At 600 K they hold only for a perfect crystal, since a real one's defects can outnumber so few carriers. At 300 K the gap is too wide for the sums to give them.", "The highest power factor is sought among the dopings of 10¹⁷ to 10²¹ per cm³ that give the coefficient the carriers' own sign, and leave the Fermi level within 0.5 eV of the gap. At 600 and 900 K it is still rising at one of those limits. At 300 and 600 K its coefficient is under 100 μV/K in size, so the carriers' own conduction of heat would leave a poor thermoelectric."]}, "run_times": {"this_property": ["r²SCAN single point, 2 runs (7 atoms): 7 s (36 k-points) and 11 s (180 k-points) on 4 vCPUs (AMD EPYC).", "r²SCAN single point with band energies, 2 runs (7 atoms, 36 k-points): 8 s (bands at 6 k-points) and 16 s (bands at 54 k-points) on 4 vCPUs (AMD EPYC).", "r²SCAN+SOC single point with band energies, 4 runs (7 atoms, 36 k-points): from 20 s (bands at 22 k-points) to 34 s (bands at 62 k-points) on 16 vCPUs (Intel Xeon), summing to 1.9 min.", "BoltzTraP2, band interpolation and Boltzmann transport (7 atoms, 14 bands, 173 irreducible k-points): 7 s on 4 vCPUs (Intel Xeon).", "BoltzTraP2, band interpolation and search for valleys (7 atoms, 14 bands, 173 irreducible k-points): 6 s on 4 vCPUs (Intel Xeon).", "Together these used 34 vCPU-minutes."]}}